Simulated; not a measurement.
{"material": "CuPd(110) on MoB₂(01−12) (rhombohedral MoB₂ structure)", "family": "metal films on borides", "design": {"metal": "CuPd(110)", "substrate": "MoB2(01-12)"}, "interface": "CuPd(110) on MoB₂(01−12) (rhombohedral MoB₂ structure)", "metal_structure": "caesium chloride", "model": "A clean film on a clean face, at 0 K. It is strained to a common cell with at least six of its atoms to a layer, and never to a smaller one or a multiple of that, even where the two lattices match, so it usually meets the face at many different sites. The work of adhesion is the work to part them, or twice the metal's surface energy if that is less. The contact angle follows from it by the Young–Dupré equation.", "method": "r²SCAN+rVV10 with PAW at 450 eV, in the DFT code. The learned potential PET-MAD searched for the face's reconstruction and the film's placing, and DFT relaxed the lowest that it found, with the ceramic's lower half held and the film's outer layers rigid. There is no dipole correction. Each material's crystal and surface energy, and an insulator's band edges, were calculated once beforehand, and aren't among this design's timed runs.", "check_against_measurements": {"summary": "The work of adhesion was compared with published wetting, mostly read at second hand (Samsonov 1973, Passerone 2006 and 2007, and others). Nearly all is of liquid drops, whose works were divided by 0.78, the median ratio of the liquids' measured tensions to the calculated surface energies. On 18 pairs, changes were 1.21 J/m² off, against 1.36 for predicting none. All 18 were calculated to wet fully, though 13 were measured at over 90°, perhaps on oxidised faces. Each value is then twice the metal's surface energy, whatever the substrate. With one disputed pair, Cu on TiB₂, the method is no better than predicting no change. The height is unchecked. Those pairs are all on TiB₂, ZrB₂ and HfB₂, so the other borides are unchecked, as are films of Sb, Bi and compounds.", "properties": {"work of adhesion": {"bar": "missed, with an error in a change of 1.21 J/m² where at most 0.45 was allowed, and 55% of signs right where 80% were needed", "least_change_taken_as_resolved": "1.3 J/m²"}}}, "warnings": ["The film is perfectly ordered, and none of its elements is let gather at a face. Its contact angle is only formal."], "work_of_adhesion_J_per_m2": 3.47, "work_to_part_J_per_m2": 3.47, "work_to_part_before_sides_relax_J_per_m2": 4.31, "work_to_part_by_PET_MAD_J_per_m2": 2.84, "given_back_as_sides_relax_J_per_m2": {"film": 0.63, "ceramic": 0.21}, "contact_angle_degrees": 39, "metal_surface_energy_J_per_m2": 1.95, "ceramic_surface_energy_mean_of_both_faces_J_per_m2": 3.27, "first_layer_above_highest_ceramic_atom_angstrom": 1.71, "first_layer_to_nearest_ceramic_atom": {"Cu–Mo": {"least_angstrom": 2.38, "mean_angstrom": 2.71, "film_atoms": 7, "film_atoms_near_the_least": 4, "near_means_within_angstrom": 0.35}, "Cu–B": {"least_angstrom": 2.09, "mean_angstrom": 2.43, "film_atoms": 7, "film_atoms_near_the_least": 4, "near_means_within_angstrom": 0.35}, "Pd–Mo": {"least_angstrom": 2.59, "mean_angstrom": 2.79, "film_atoms": 7, "film_atoms_near_the_least": 6, "near_means_within_angstrom": 0.35}, "Pd–B": {"least_angstrom": 2.11, "mean_angstrom": 2.44, "film_atoms": 7, "film_atoms_near_the_least": 5, "near_means_within_angstrom": 0.35}}, "in_the_top_angstrom_of_a_cell_of_the_bare_face": "1 Mo and 4 B", "area_angstrom2": 86.2, "film_principal_strains": [0.0593, -0.0652], "angle_as_laid_between_film_shortest_in_plane_bond_and_face_shortest_repeat_degrees": 35.5, "k_mesh": [3, 3, 1], "crystals": ["MoB₂ is indexed in R-3m, with a = 3.010 Å, c = 20.848 Å, as DFT relaxed it. It started from the Materials Project's entry mp-2331, which PET-MAD relaxed first.", "CuPd is indexed in Pm-3m, with a = 2.966 Å, as DFT relaxed it. It started from the Crystallography Open Database's entry 9008813, which PET-MAD relaxed first."], "structure_relaxed_by_PET_MAD": {"cell_angstrom": [[6.019, 7.163, 0.0], [-6.019, 7.163, 0.0], [0.0, 0.0, 28.335]], "elements": ["Mo", "Mo", "Mo", "Mo", "B", "B", "B", "B", "B", "B", "B", "B", "B", "B", "B", "B", "B", "B", "B", "B", "Mo", "Mo", "Mo", "Mo", "Mo", "Mo", "Mo", "Mo", "B", "B", "B", "B", "B", "B", "B", "B", "B", "B", "B", "B", "B", "B", "B", "B", "Mo", "Mo", "Mo", "Mo", "Mo", "Mo", "Mo", "Mo", "B", "B", "B", "B", "B", "B", "B", "B", "B", "B", "B", "B", "B", "B", "B", "B", "Mo", "Mo", "Mo", "Mo", "Mo", "Mo", "Mo", "Mo", "B", "B", "B", "B", "B", "B", "B", "B", "B", "B", "B", "B", "B", "B", "B", "B", "Mo", "Mo", "Mo", "Mo", "Pd", "Pd", "Pd", "Pd", "Pd", "Pd", "Pd", "Cu", "Cu", "Cu", "Cu", "Cu", "Cu", "Cu", "Pd", "Pd", "Pd", "Pd", "Pd", "Pd", "Pd", "Cu", "Cu", "Cu", "Cu", "Cu", "Cu", "Cu", "Pd", "Pd", "Pd", "Pd", "Pd", "Pd", "Pd", "Cu", "Cu", "Cu", "Cu", "Cu", "Cu", "Cu", "Pd", "Pd", "Pd", "Pd", "Pd", "Pd", "Pd", "Cu", "Cu", "Cu", "Cu", "Cu", "Cu", "Cu"], "positions_angstrom": [[4.515, 6.334, 5.5], [1.505, 6.334, 5.5], [-4.514, 6.334, 5.5], [-1.504, 6.334, 5.5], [-3.009, 7.989, 5.688], [0.0, 0.826, 5.688], [0.0, 7.989, 5.688], [3.01, 7.989, 5.688], [-1.504, 11.374, 6.178], [1.506, 4.21, 6.178], [1.506, 11.374, 6.178], [-1.504, 4.21, 6.178], [3.01, 4.948, 6.463], [0.001, 4.948, 6.463], [0.001, 12.111, 6.463], [-3.009, 4.948, 6.463], [-1.505, 8.362, 6.361], [-4.514, 8.362, 6.361], [1.505, 8.362, 6.361], [4.515, 8.362, 6.361], [-3.009, 9.948, 7.095], [0.0, 2.784, 7.095], [0.0, 9.948, 7.095], [3.01, 9.948, 7.095], [3.01, 6.914, 7.822], [0.0, 6.914, 7.822], [0.0, 14.077, 7.822], [-3.009, 6.914, 7.822], [-1.505, 8.596, 8.251], [-4.514, 8.596, 8.251], [1.505, 8.596, 8.251], [4.515, 8.596, 8.251], [3.01, 4.78, 8.394], [0.0, 4.78, 8.394], [0.0, 11.944, 8.394], [-3.009, 4.78, 8.394], [4.515, 5.577, 9.05], [1.505, 5.577, 9.05], [-4.514, 5.577, 9.05], [-1.505, 5.577, 9.05], [-3.009, 8.854, 9.107], [0.0, 1.691, 9.107], [0.0, 8.854, 9.107], [3.01, 8.854, 9.107], [-1.505, 10.588, 9.582], [1.505, 3.424, 9.582], [1.505, 10.588, 9.582], [-1.505, 3.424, 9.582], [-1.505, 7.555, 10.39], [-4.516, 7.554, 10.384], [1.51, 7.548, 10.384], [4.516, 7.549, 10.387], [-3.012, 9.26, 10.84], [0.001, 2.097, 10.833], [-0.001, 9.255, 10.836], [3.011, 9.256, 10.837], [4.512, 5.379, 10.896], [1.505, 5.38, 10.896], [-4.515, 5.389, 10.894], [-1.502, 5.386, 10.892], [3.012, 6.2, 11.575], [0.0, 6.214, 11.57], [-0.006, 13.374, 11.574], [-3.009, 6.224, 11.573], [-1.505, 9.513, 11.694], [1.504, 2.351, 11.695], [1.505, 9.515, 11.677], [-1.503, 2.35, 11.684], [3.008, 4.049, 12.13], [-0.004, 4.057, 12.121], [-0.002, 11.218, 12.114], [-3.001, 4.063, 12.097], [-3.003, 8.188, 12.912], [0.001, 1.018, 12.897], [0.011, 8.175, 12.895], [3.0, 8.167, 12.915], [-1.502, 9.875, 13.453], [1.498, 2.659, 13.483], [1.51, 9.835, 13.439], [-1.503, 2.652, 13.457], [3.016, 5.992, 13.418], [-0.02, 6.002, 13.406], [-0.002, 13.186, 13.416], [-2.997, 6.037, 13.428], [4.513, 6.806, 14.033], [1.498, 6.769, 13.939], [-4.529, 6.795, 13.926], [-1.491, 6.819, 14.071], [-3.014, 10.119, 14.314], [-0.011, 2.882, 14.344], [0.032, 10.105, 14.273], [3.005, 10.095, 14.209], [-1.455, 11.843, 14.521], [1.473, 4.663, 14.499], [1.529, 11.833, 14.488], [-1.546, 4.646, 14.474], [4.632, 15.841, 15.408], [3.008, 11.836, 16.688], [1.369, 22.109, 15.803], [2.155, 16.82, 16.341], [0.392, 12.908, 16.566], [-0.318, 17.951, 16.538], [3.96, 21.132, 16.26], [4.144, 18.27, 16.766], [2.557, 14.253, 15.787], [6.592, 17.398, 16.394], [1.856, 19.74, 16.734], [0.027, 15.426, 15.78], [5.246, 13.471, 16.328], [-2.586, 16.529, 16.134], [5.631, 17.988, 18.679], [3.8, 13.906, 18.436], [2.149, 9.778, 18.468], [2.985, 19.037, 18.758], [1.274, 14.915, 18.317], [0.331, 20.062, 18.623], [-1.288, 15.901, 18.348], [3.466, 16.431, 18.524], [1.66, 12.352, 18.715], [5.959, 15.441, 18.161], [0.899, 17.42, 18.652], [-0.954, 13.373, 18.636], [-1.7, 18.413, 18.702], [2.513, 21.586, 18.46], [4.881, 16.374, 20.738], [3.162, 12.28, 20.738], [1.442, 22.514, 20.738], [2.302, 17.397, 20.738], [0.582, 13.303, 20.738], [-0.278, 18.42, 20.738], [4.021, 21.49, 20.738], [4.451, 18.932, 20.738], [2.732, 14.838, 20.738], [7.031, 17.908, 20.738], [1.872, 19.955, 20.738], [0.152, 15.862, 20.738], [5.311, 13.815, 20.738], [-2.428, 16.885, 20.738], [5.741, 18.42, 22.835], [4.021, 14.327, 22.835], [2.302, 10.233, 22.835], [3.162, 19.443, 22.835], [1.442, 15.35, 22.835], [0.582, 20.467, 22.835], [-1.138, 16.373, 22.835], [3.592, 16.885, 22.835], [1.872, 12.792, 22.835], [6.171, 15.862, 22.835], [1.012, 17.908, 22.835], [-0.708, 13.815, 22.835], [-1.568, 18.932, 22.835], [2.732, 22.002, 22.835]]}, "structure_relaxed_by_DFT": {"cell_angstrom": [[6.019, 7.163, 0.0], [-6.019, 7.163, 0.0], [0.0, 0.0, 28.335]], "elements": ["Mo", "Mo", "Mo", "Mo", "B", "B", "B", "B", "B", "B", "B", "B", "B", "B", "B", "B", "B", "B", "B", "B", "Mo", "Mo", "Mo", "Mo", "Mo", "Mo", "Mo", "Mo", "B", "B", "B", "B", "B", "B", "B", "B", "B", "B", "B", "B", "B", "B", "B", "B", "Mo", "Mo", "Mo", "Mo", "Mo", "Mo", "Mo", "Mo", "B", "B", "B", "B", "B", "B", "B", "B", "B", "B", "B", "B", "B", "B", "B", "B", "Mo", "Mo", "Mo", "Mo", "Mo", "Mo", "Mo", "Mo", "B", "B", "B", "B", "B", "B", "B", "B", "B", "B", "B", "B", "B", "B", "B", "B", "Mo", "Mo", "Mo", "Mo", "Pd", "Pd", "Pd", "Pd", "Pd", "Pd", "Pd", "Cu", "Cu", "Cu", "Cu", "Cu", "Cu", "Cu", "Pd", "Pd", "Pd", "Pd", "Pd", "Pd", "Pd", "Cu", "Cu", "Cu", "Cu", "Cu", "Cu", "Cu", "Pd", "Pd", "Pd", "Pd", "Pd", "Pd", "Pd", "Cu", "Cu", "Cu", "Cu", "Cu", "Cu", "Cu", "Pd", "Pd", "Pd", "Pd", "Pd", "Pd", "Pd", "Cu", "Cu", "Cu", "Cu", "Cu", "Cu", "Cu"], "positions_angstrom": [[4.515, 6.334, 5.5], [1.505, 6.334, 5.5], [-4.514, 6.334, 5.5], [-1.504, 6.334, 5.5], [-3.009, 7.989, 5.688], [0.0, 0.826, 5.688], [0.0, 7.989, 5.688], [3.01, 7.989, 5.688], [-1.504, 11.374, 6.178], [1.506, 4.21, 6.178], [1.506, 11.374, 6.178], [-1.504, 4.21, 6.178], [3.01, 4.948, 6.463], [0.001, 4.948, 6.463], [0.001, 12.111, 6.463], [-3.009, 4.948, 6.463], [-1.505, 8.362, 6.361], [-4.514, 8.362, 6.361], [1.505, 8.362, 6.361], [4.515, 8.362, 6.361], [-3.009, 9.948, 7.095], [0.0, 2.784, 7.095], [0.0, 9.948, 7.095], [3.01, 9.948, 7.095], [3.01, 6.914, 7.822], [0.0, 6.914, 7.822], [0.0, 14.077, 7.822], [-3.009, 6.914, 7.822], [-1.505, 8.596, 8.251], [-4.514, 8.596, 8.251], [1.505, 8.596, 8.251], [4.515, 8.596, 8.251], [3.01, 4.78, 8.394], [0.0, 4.78, 8.394], [0.0, 11.944, 8.394], [-3.009, 4.78, 8.394], [4.515, 5.577, 9.05], [1.505, 5.577, 9.05], [-4.514, 5.577, 9.05], [-1.505, 5.577, 9.05], [-3.009, 8.854, 9.107], [0.0, 1.691, 9.107], [0.0, 8.854, 9.107], [3.01, 8.854, 9.107], [-1.505, 10.588, 9.582], [1.505, 3.424, 9.582], [1.505, 10.588, 9.582], [-1.505, 3.424, 9.582], [-1.505, 7.549, 10.398], [-4.514, 7.55, 10.393], [1.512, 7.543, 10.394], [4.514, 7.546, 10.398], [-3.007, 9.267, 10.823], [0.002, 2.105, 10.817], [0.002, 9.262, 10.823], [3.011, 9.258, 10.825], [4.516, 5.384, 10.875], [1.508, 5.384, 10.878], [-4.516, 5.392, 10.876], [-1.502, 5.388, 10.876], [3.017, 6.182, 11.553], [0.005, 6.184, 11.548], [0.0, 13.354, 11.555], [-3.014, 6.196, 11.557], [-1.5, 9.521, 11.68], [1.508, 2.362, 11.679], [1.506, 9.516, 11.669], [-1.504, 2.357, 11.673], [3.015, 4.056, 12.117], [-0.003, 4.053, 12.116], [0.005, 11.217, 12.108], [-3.007, 4.054, 12.086], [-3.009, 8.192, 12.882], [-0.003, 1.027, 12.868], [0.013, 8.175, 12.875], [3.007, 8.177, 12.908], [-1.499, 9.877, 13.437], [1.499, 2.678, 13.46], [1.512, 9.848, 13.434], [-1.496, 2.675, 13.444], [3.032, 5.979, 13.383], [-0.006, 5.981, 13.372], [-0.003, 13.183, 13.382], [-3.002, 6.023, 13.388], [4.53, 6.805, 14.025], [1.509, 6.748, 13.91], [-4.54, 6.805, 13.972], [-1.483, 6.794, 14.023], [-3.01, 10.12, 14.296], [-0.006, 2.883, 14.343], [0.028, 10.106, 14.268], [3.007, 10.124, 14.202], [-1.456, 11.838, 14.498], [1.494, 4.64, 14.496], [1.519, 11.827, 14.477], [-1.54, 4.652, 14.463], [4.61, 15.781, 15.344], [2.994, 11.8, 16.638], [1.376, 22.184, 15.704], [2.177, 16.822, 16.298], [0.351, 12.887, 16.535], [-0.268, 17.973, 16.485], [3.94, 21.138, 16.175], [4.119, 18.26, 16.717], [2.514, 14.238, 15.85], [6.508, 17.405, 16.367], [1.824, 19.854, 16.681], [0.071, 15.389, 15.721], [5.279, 13.477, 16.304], [-2.532, 16.529, 16.089], [5.619, 18.036, 18.611], [3.801, 13.913, 18.366], [2.126, 9.795, 18.384], [2.971, 19.063, 18.667], [1.269, 14.931, 18.246], [0.33, 20.079, 18.569], [-1.291, 15.922, 18.28], [3.47, 16.44, 18.492], [1.672, 12.375, 18.651], [5.959, 15.457, 18.186], [0.894, 17.426, 18.601], [-0.97, 13.41, 18.571], [-1.695, 18.417, 18.636], [2.508, 21.617, 18.401], [4.878, 16.386, 20.656], [3.158, 12.293, 20.656], [1.439, 22.526, 20.656], [2.298, 17.409, 20.656], [0.579, 13.316, 20.656], [-0.281, 18.433, 20.656], [4.018, 21.503, 20.656], [4.448, 18.944, 20.656], [2.728, 14.851, 20.656], [7.028, 17.921, 20.656], [1.869, 19.968, 20.656], [0.149, 15.874, 20.656], [5.308, 13.828, 20.656], [-2.431, 16.898, 20.656], [5.738, 18.433, 22.753], [4.018, 14.339, 22.753], [2.298, 10.246, 22.753], [3.158, 19.456, 22.753], [1.439, 15.363, 22.753], [0.579, 20.479, 22.753], [-1.141, 16.386, 22.753], [3.588, 16.898, 22.753], [1.869, 12.804, 22.753], [6.168, 15.874, 22.753], [1.009, 17.921, 22.753], [-0.711, 13.828, 22.753], [-1.571, 18.944, 22.753], [2.728, 22.014, 22.753]]}, "run_times": ["search of a film's placings with PET-MAD (152 atoms): 118 s on 16 vCPUs (AMD EPYC).", "r²SCAN+rVV10 relaxation of a slab, 5 runs (56 to 152 atoms): 57 to 804 s each on 16 vCPUs (AMD EPYC, Intel Xeon)."]}